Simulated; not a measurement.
{"material": "amorphous Ti₆₀Ta₃₁Ba₉ oxide", "family": "optical oxide films and glasses", "design": {"base": "Ti", "second": "Ba", "second_percent": 9, "third": "Ta", "third_percent": 31, "fourth": null, "fourth_percent": 0}, "nominal_atomic_percent": {"Ba": 2.94, "O": 67.37, "Ta": 10.11, "Ti": 19.58}, "method": "One cell of this glass, which learned potentials quenched from the melt and DFT then relaxed. One cell's values scatter about the glass's. Springs kept the hot anions from pairing. So fast a quench leaves more disorder than a real glass has, and the composition may really crystallise or unmix. VASP then calculated the cells in r²SCAN+rVV10 at one k-point, without spin. A cell counts as relaxed if no force is over 0.15 eV/Å. A learned potential proposes how the ions follow a strain or a field, and directions in which it slides are pinned. That can leave one cell's modulus a fifth too high. The moduli are Voigt's averages, an upper bound. Neighbours are counted within 1.32 times the cation's usual distance to its three nearest anions, and their means are over the cations. The mean bond length averages each kind of bond's median. The formation energy is from the elements' crystals and molecules, whose runs had their own cutoff and k-meshes, with no correction. The electrons' responses are plain r²SCAN's. The spectrum is of independent electrons on a finer mesh, with the empty bands raised by HSE06's shift. Tauc's line is fitted where α is 30,000 to 200,000 per cm, and no gap is given where it ends well below the cells' lowest transitions. The index is at 633 nm, from ε∞ in a finite field, with that spectrum's dispersion.", "check_against_measurements": {"summary": "Against measurements on dense films and bulk glasses of oxides and oxynitrides, this method's mean error, and its root-mean-square error in a change, were: density 1% low and 5% (45 cases); Young's modulus 18% low and 21% (29 cases); index 1% high and 3% (34 cases); dielectric constant κ 3% low and 37% (76 cases); Tauc gap 13% low and 23% (31 cases, and 1 with no value). Over amorphous materials of all sorts, they were 1% high and 2% for 50 bond lengths, and 1% high and 13% for 53 coordination numbers. No formation energy or thermal conductivity was compared.", "properties": {"density": {"bar": "met", "least_change_taken_as_resolved": "12%"}, "Young's modulus": {"bar": "missed, with an error in a change of 21% (23% among films), against a bar of 11% and 64% for predicting no change", "least_change_taken_as_resolved": "26%"}, "refractive index": {"bar": "missed, with an error in a change of 4.1% among films, against a bar of 3.5% and 19% for predicting no change", "least_change_taken_as_resolved": "7%"}, "dielectric constant κ": {"bar": "missed, with an error in a change of 37% (45% among films), against a bar of 15% and 90% for predicting no change", "least_change_taken_as_resolved": "57%"}, "Tauc gap": {"bar": "missed, with an error in a change of 23%, against a bar of 9% and 39% for predicting no change", "least_change_taken_as_resolved": "26%"}, "mean bond length": {"bar": "missed, with an error in a change of 2.7% among films, against a bar of 2% and 22% for predicting no change", "least_change_taken_as_resolved": "4%"}, "mean coordination number": {"bar": "missed, with an error in a change of 13% (15% among films), against a bar of 10% and 69% for predicting no change", "least_change_taken_as_resolved": "17%"}}}, "atoms_in_the_cell": {"Ba": 3, "O": 66, "Ta": 10, "Ti": 19}, "density_g_per_cm3": 5.502, "youngs_modulus_gpa": 85.91, "mean_coordination": 5.844, "mean_bond_length_angstrom": 2.078, "formation_energy_ev_per_atom": -3.238, "bulk_modulus_gpa": 72.066, "shear_modulus_gpa": 33.009, "failures": [], "structure_from_the_learned_potential": {"cubic_cell_side_angstrom": 10.819, "positions_angstrom": {"Ba": [[0.589, 3.156, 8.898], [4.59, 5.699, 8.271], [8.93, 0.175, 4.702]], "O": [[3.462, 5.317, 5.827], [6.901, 7.184, 8.729], [1.066, 10.646, 4.944], [3.149, 8.934, 4.62], [9.633, 4.206, 2.814], [5.812, 3.276, 3.067], [1.718, 4.677, 3.425], [8.068, 10.043, 2.108], [2.734, 7.846, 7.681], [10.705, 0.329, 1.477], [0.705, 1.964, 3.445], [8.439, 6.913, 6.406], [7.586, 4.982, 4.624], [2.673, 6.46, 0.945], [8.406, 2.709, 9.057], [5.933, 7.081, 0.843], [5.749, 8.904, 3.931], [1.193, 3.266, 5.707], [3.496, 3.231, 8.677], [4.592, 9.87, 7.381], [4.725, 6.35, 3.504], [0.734, 6.954, 9.688], [2.57, 1.272, 6.862], [10.513, 5.291, 5.11], [9.262, 2.965, 4.925], [7.918, 0.822, 10.809], [7.717, 7.413, 2.858], [2.351, 9.318, 10.664], [0.788, 4.65, 0.655], [9.679, 8.036, 8.516], [7.5, 9.736, 8.851], [2.724, 10.698, 2.384], [4.313, 8.655, 2.065], [7.572, 4.368, 1.636], [10.488, 8.914, 0.393], [9.103, 5.415, 10.169], [7.066, 4.204, 7.174], [9.5, 4.696, 7.666], [1.486, 1.051, 10.661], [5.758, 2.004, 0.582], [1.167, 5.786, 7.328], [9.939, 0.422, 9.319], [6.996, 2.104, 4.892], [7.291, 9.33, 6.285], [6.364, 4.45, 9.941], [5.082, 7.497, 6.161], [1.422, 8.3, 2.649], [1.86, 6.927, 4.862], [1.254, 9.596, 8.56], [8.265, 1.118, 7.061], [2.498, 2.734, 1.528], [4.241, 4.56, 1.127], [3.645, 0.394, 9.274], [5.929, 9.865, 0.35], [6.103, 1.533, 8.342], [9.942, 6.655, 1.391], [5.012, 2.415, 6.27], [9.841, 2.928, 0.439], [8.206, 8.108, 0.155], [5.426, 0.633, 2.778], [8.251, 1.778, 2.541], [4.886, 0.088, 5.055], [10.107, 8.823, 3.642], [4.561, 8.193, 9.637], [3.318, 2.014, 4.207], [0.208, 8.348, 6.197]], "Ta": [[7.742, 3.531, 3.512], [9.049, 8.433, 2.061], [2.356, 4.61, 1.694], [0.843, 7.622, 7.887], [3.418, 9.367, 8.778], [5.903, 3.805, 0.827], [4.114, 1.696, 7.966], [0.489, 10.349, 10.205], [1.075, 8.788, 4.554], [2.653, 8.235, 1.325]], "Ti": [[9.258, 1.396, 1.095], [5.171, 1.911, 4.289], [1.62, 1.185, 1.813], [6.867, 2.403, 6.82], [6.443, 8.228, 10.34], [5.566, 9.284, 5.885], [4.241, 10.081, 3.456], [8.875, 5.243, 6.033], [3.819, 6.931, 4.987], [9.752, 4.76, 1.041], [1.603, 5.232, 5.645], [5.858, 7.474, 2.648], [7.995, 0.647, 8.835], [9.829, 7.215, 10.306], [8.036, 4.35, 8.862], [7.976, 8.175, 7.675], [10.767, 3.539, 4.144], [6.563, 0.369, 1.266], [1.907, 1.569, 5.185]]}}, "structure_relaxed_by_dft": {"cubic_cell_side_angstrom": 10.811, "positions_angstrom": {"Ba": [[0.577, 3.192, 8.902], [4.566, 5.719, 8.276], [8.927, 0.152, 4.698]], "O": [[3.459, 5.293, 5.824], [6.864, 7.196, 8.714], [1.098, 10.635, 4.933], [3.171, 8.898, 4.607], [9.649, 4.16, 2.821], [5.833, 3.264, 3.042], [1.725, 4.673, 3.444], [8.038, 10.011, 2.137], [2.732, 7.839, 7.688], [10.701, 0.324, 1.461], [0.722, 1.957, 3.438], [8.429, 6.965, 6.369], [7.58, 4.98, 4.609], [2.703, 6.415, 0.876], [8.395, 2.716, 9.007], [5.927, 7.053, 0.836], [5.742, 8.881, 3.918], [1.189, 3.244, 5.721], [3.507, 3.243, 8.684], [4.563, 9.886, 7.38], [4.708, 6.319, 3.489], [0.732, 6.982, 9.705], [2.6, 1.262, 6.866], [10.493, 5.267, 5.115], [9.26, 2.915, 4.916], [7.949, 0.789, 10.802], [7.71, 7.374, 2.853], [2.309, 9.358, 10.659], [0.781, 4.642, 0.678], [9.653, 8.011, 8.503], [7.498, 9.73, 8.845], [2.72, 10.694, 2.4], [4.306, 8.625, 2.044], [7.601, 4.387, 1.643], [10.448, 8.915, 0.409], [9.101, 5.416, 10.164], [7.063, 4.214, 7.16], [9.474, 4.765, 7.668], [1.453, 1.094, 10.646], [5.801, 2.006, 0.575], [1.169, 5.784, 7.331], [9.946, 0.419, 9.258], [6.991, 2.113, 4.89], [7.239, 9.341, 6.273], [6.37, 4.464, 9.934], [5.051, 7.494, 6.166], [1.486, 8.234, 2.641], [1.853, 6.913, 4.88], [1.246, 9.59, 8.546], [8.237, 1.083, 7.039], [2.514, 2.728, 1.537], [4.252, 4.54, 1.145], [3.634, 0.407, 9.307], [5.956, 9.855, 0.372], [6.113, 1.535, 8.363], [9.927, 6.638, 1.396], [5.03, 2.379, 6.281], [9.819, 2.945, 0.406], [8.187, 8.091, 0.167], [5.408, 0.635, 2.77], [8.212, 1.75, 2.515], [4.855, 0.086, 5.022], [10.132, 8.811, 3.616], [4.515, 8.21, 9.683], [3.333, 2.09, 4.233], [0.217, 8.366, 6.191]], "Ta": [[7.765, 3.517, 3.516], [9.038, 8.415, 2.054], [2.36, 4.606, 1.705], [0.835, 7.622, 7.876], [3.383, 9.377, 8.78], [5.924, 3.81, 0.844], [4.132, 1.693, 7.994], [0.48, 10.354, 10.223], [1.089, 8.78, 4.534], [2.663, 8.192, 1.267]], "Ti": [[9.263, 1.42, 1.082], [5.177, 1.914, 4.288], [1.62, 1.198, 1.815], [6.876, 2.4, 6.83], [6.416, 8.223, 10.341], [5.511, 9.286, 5.871], [4.236, 10.055, 3.412], [8.852, 5.284, 6.024], [3.816, 6.911, 4.974], [9.729, 4.78, 1.06], [1.612, 5.221, 5.644], [5.854, 7.446, 2.647], [8.02, 0.646, 8.827], [9.806, 7.217, 10.273], [8.015, 4.369, 8.846], [7.932, 8.197, 7.66], [10.768, 3.517, 4.16], [6.581, 0.381, 1.29], [1.939, 1.566, 5.201]]}}, "run_times": ["melt and quench on the learned potential PET-MAD-S 1.6 (with VASP's single points, to correct its pressure), 6 runs (98 to 101 atoms): 6,879 to 9,375 s each on 4 vCPUs (AMD EPYC).", "r²SCAN+rVV10 relaxation in VASP, 6 runs (98 to 101 atoms): 857 to 4,050 s each on 16 vCPUs (AMD EPYC, Intel Xeon).", "r²SCAN response to a field in VASP, 4 runs (98 to 101 atoms): 2,697 to 3,599 s each on 16 vCPUs (AMD EPYC).", "r²SCAN+rVV10 force constants in VASP, 4 runs (98 to 101 atoms): 999 to 1,335 s each on 16 vCPUs (AMD EPYC, Intel Xeon).", "r²SCAN+rVV10 elastic constants in VASP, 6 runs (98 to 101 atoms): 926 to 1,793 s each on 16 vCPUs (AMD EPYC, Intel Xeon).", "HSE06 levels in VASP, 4 runs (98 to 101 atoms): 224 to 494 s each on 16 vCPUs (AMD EPYC, Intel Xeon).", "r²SCAN optical spectrum in VASP, 4 runs (98 to 101 atoms): 882 to 1,172 s each on 16 vCPUs (AMD EPYC, Intel Xeon)."]}